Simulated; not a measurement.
{"material": "NaSbO₃/BiAl₀.₇₅Ga₀.₂₅O₃ on BiAl₀.₇₅Ga₀.₂₅O₃(001)", "family": "junctions of perovskite oxides", "design": {"substrate": "BiAl0.75Ga0.25O3", "face": "001", "first": "NaSbO3", "second": "BiAl0.75Ga0.25O3"}, "junction": "NaSbO₃/BiAl₀.₇₅Ga₀.₂₅O₃ on BiAl₀.₇₅Ga₀.₂₅O₃(001)", "structure": "perovskite", "substrate": "BiAl₀.₇₅Ga₀.₂₅O₃", "face": "(001)", "method": {"program": "dft", "version": "0.2.0 for most permittivities and relaxations of superlattices", "settings": "PAW at 520 eV. Each layer is relaxed in r²SCAN as a strained bulk crystal. Its band edges are those of a dielectric-dependent hybrid, which is PBE0 with its share of exact exchange set once to the inverse of the layer's electronic permittivity in r²SCAN. r²SCAN adds the shifts from a finer k-mesh and from spin–orbit coupling. The potentials at the atoms of an r²SCAN superlattice line up the two layers, whose middles are held while the interfaces relax, and the barriers are the mean of its two interfaces'."}, "check_against_measurements": {"summary": "The barrier for holes was compared with five measured junctions (Schafranek et al., 2011; Treske et al., 2015; Baniecki et al., 2017; Kim et al., 2019; Hoffmann et al., 2026), which are too few for a verdict. Two of the five are photoemission values that their authors think 0.3 and 0.4 eV too small, and two more junctions were left out since laboratories disagree. Its mean error was 0.58 eV in a value, more than the measured values' mean size of 0.34 eV, and 0.43 eV in a change between two junctions, which beats predicting no change (0.73 eV) only through one of the five. Two barriers calculated as 1.1 eV were measured as 0.16 and 0.30 eV, and one calculated as −0.54 eV as 0.15 eV. HSE06, which hadn't been chosen beforehand, did better on the same five, with 0.37 eV in a value and 0.16 eV in a change. The barrier for electrons did worse than predicting no change, with a mean error of 1.2 eV on six junctions, whose values were derived from valence offsets and gaps, or from tunnelling fits that their authors call underestimates (Kim et al., 2017 and 2019; Cho et al., 2021). Alloys and the gaps are unchecked.", "properties": {"barrier for holes": {"bar": "missed, with too few cases, an error in a change of 0.43 eV, against a bar of 0.35 and 0.73 for predicting no change, and an error in a value of 0.58 eV, against a bar of 0.17", "least_change_taken_as_resolved": "0.75 eV"}}, "failed": {"barrier for electrons": "an error in a change of 0.83 eV, against a bar of 0.13 and 0.27 for predicting no change"}}, "warnings": "An alloy is one small ordered cell, the interfaces are undoped, and the atoms don't vibrate. Whether a layer could be grown, or would relax its strain, separate or take another structure, is untested. Each bulk layer keeps a centre of inversion, so a ferroelectric is calculated unpolarised. The superlattice's free planes can polarise. In five junctions with a titanate, barring their moves in the plane changed the r²SCAN line-up by up to 0.05 eV. Relaxed in the DFT code's r²SCAN, eleven alloys' lattice constants lay from 0.1% below to 0.8% above the interpolated ones, so an alloy's strains can be out by that much. Two B cations in equal amounts are in rock-salt order, whose gap may be far from a random alloy's. The layers share an AO plane at one interface and a BO₂ plane at the other, and the barriers are the mean of the two. Those planes leave no charge even where the cations' valences differ, so any electron gas is left out.", "definitions": "The barrier for electrons is the second layer's conduction edge less the first's, and that for holes is the first's valence edge less the second's. Of the four methods, the last is the result, and the only one that the check against measurements speaks of. The substrate only sets the lattice in the plane. Strain is positive under tension, against a lattice that in an alloy is interpolated linearly between calculated ones.", "barriers_from_the_first_layer_into_the_second_eV": {"r²SCAN": {"electrons": 1.785, "holes": -1.073}, "HSE06": {"electrons": 1.77, "holes": -1.385}, "dielectric-dependent hybrid": {"electrons": 1.565, "holes": -1.912}, "that hybrid with spin–orbit coupling": {"electrons": 0.954, "holes": -1.875}}, "calculated_alignment": "staggered (type II)", "layers": [{"material": "NaSbO₃", "is_an_ordered_model_of_an_alloy": false, "strains_along_the_cell_vectors_in_the_plane_percent": [-0.79, -0.79], "principal_strains_in_the_plane_percent": [-0.79, -0.79], "strain_along_the_growth_percent": 0.41, "mean_bonds_A": {"Sb–O": 1.975}, "mean_B_O_B_angles_degrees": {"in the plane": 150.0, "across the plane": 152.1}, "electronic_permittivity_r2scan": 3.84, "share_of_exact_exchange": 0.26, "orbitals_of_the_edges_r2scan": {"valence": {"O 2p": 0.999}, "conduction": {"O 2s": 0.192, "O 2p": 0.403, "Sb 5s": 0.338, "Na 3s": 0.065}}, "gap_eV": {"r²SCAN": 2.245, "HSE06": 3.174, "dielectric-dependent hybrid": 3.997, "that hybrid with spin–orbit coupling": 4.002}, "structure_before_relaxing_A": {"symbols": ["O", "O", "O", "O", "O", "O", "O", "O", "O", "O", "O", "O", "Sb", "Sb", "Sb", "Sb", "Na", "Na", "Na", "Na"], "cell": [[5.383, 0.0, 0.0], [0.0, 5.383, 0.0], [0.0, 0.0, 7.709717]], "positions": [[1.211175, 1.480325, -0.192756], [3.902675, 1.211175, 0.192756], [1.480325, 4.171825, -0.192756], [4.171825, 3.902675, 0.192756], [0.269132, 0.0, 1.927429], [2.422368, 2.6915, 1.927429], [1.211175, 1.480325, 4.047615], [3.902675, 1.211175, 3.662103], [1.480325, 4.171825, 4.047615], [4.171825, 3.902675, 3.662103], [-0.269132, 0.0, 5.782288], [2.960632, 2.6915, 5.782288], [0.0, 0.0, 0.0], [2.6915, 2.6915, 0.0], [0.0, 0.0, 3.854859], [2.6915, 2.6915, 3.854859], [2.6915, 0.0, 1.927429], [0.0, 2.6915, 1.927429], [2.6915, 0.0, 5.782288], [0.0, 2.6915, 5.782288]]}, "structure_after_relaxing_A": {"symbols": ["O", "O", "O", "O", "O", "O", "O", "O", "O", "O", "O", "O", "Sb", "Sb", "Sb", "Sb", "Na", "Na", "Na", "Na"], "cell": [[5.383, 0.0, 0.0], [0.0, 5.383, 0.0], [0.0, 0.0, 7.704762]], "positions": [[1.072954, 1.610236, 7.363367], [3.764454, 1.081264, 0.341396], [1.618546, 4.301736, 7.363367], [4.310046, 3.772764, 0.341396], [0.462537, 0.125583, 1.926191], [2.228963, 2.817083, 1.926191], [1.072954, 1.610236, 4.193777], [3.764454, 1.081264, 3.510985], [1.618546, 4.301736, 4.193777], [4.310046, 3.772764, 3.510985], [4.920463, -0.125583, 5.778572], [3.154037, 2.565917, 5.778572], [0.0, 0.0, -0.0], [2.6915, 2.6915, -0.0], [0.0, 0.0, 3.852381], [2.6915, 2.6915, 3.852381], [2.72628, -0.207544, 1.926191], [-0.03478, 2.483956, 1.926191], [2.65672, 0.207544, 5.778572], [0.03478, 2.899044, 5.778572]]}}, {"material": "BiAl₀.₇₅Ga₀.₂₅O₃", "is_an_ordered_model_of_an_alloy": true, "strains_along_the_cell_vectors_in_the_plane_percent": [0.0, 0.0], "principal_strains_in_the_plane_percent": [0.0, 0.0], "strain_along_the_growth_percent": -0.1, "mean_bonds_A": {"Al–O": 1.927, "Ga–O": 1.982}, "mean_B_O_B_angles_degrees": {"in the plane": 157.4, "across the plane": 157.3}, "electronic_permittivity_r2scan": 6.09, "share_of_exact_exchange": 0.164, "orbitals_of_the_edges_r2scan": {"valence": {"O 2s": 0.01, "O 2p": 0.833, "Bi 6s": 0.137, "Bi 6p": 0.011}, "conduction": {"O 2s": 0.127, "O 2p": 0.157, "Bi 6p": 0.71}}, "gap_eV": {"r²SCAN": 2.956, "HSE06": 3.559, "dielectric-dependent hybrid": 3.65, "that hybrid with spin–orbit coupling": 3.081}, "structure_before_relaxing_A": {"symbols": ["O", "O", "O", "O", "O", "O", "O", "O", "O", "O", "O", "O", "Al", "Al", "Al", "Ga", "Bi", "Bi", "Bi", "Bi"], "cell": [[5.383, 0.0, 0.0], [0.0, 5.383, 0.0], [0.0, 0.0, 7.613]], "positions": [[1.211175, 1.480325, -0.190318], [3.902675, 1.211175, 0.190318], [1.480325, 4.171825, -0.190318], [4.171825, 3.902675, 0.190318], [0.26916, 0.0, 1.90325], [2.42234, 2.6915, 1.90325], [1.211175, 1.480325, 3.996818], [3.902675, 1.211175, 3.616182], [1.480325, 4.171825, 3.996818], [4.171825, 3.902675, 3.616182], [-0.26916, 0.0, 5.70975], [2.96066, 2.6915, 5.70975], [0.0, 0.0, 0.0], [2.6915, 2.6915, 0.0], [0.0, 0.0, 3.8065], [2.6915, 2.6915, 3.8065], [2.6915, 0.0, 1.90325], [0.0, 2.6915, 1.90325], [2.6915, 0.0, 5.70975], [0.0, 2.6915, 5.70975]]}, "structure_after_relaxing_A": {"symbols": ["O", "O", "O", "O", "O", "O", "O", "O", "O", "O", "O", "O", "Al", "Al", "Al", "Ga", "Bi", "Bi", "Bi", "Bi"], "cell": [[5.383, 0.0, 0.0], [-0.0, 5.383, 0.0], [0.002246, 0.006356, 7.605752]], "positions": [[1.181428, 1.511081, 7.335439], [3.865717, 1.175871, 0.271784], [1.519529, 4.213485, 7.333967], [4.203818, 3.878275, 0.270313], [0.36779, 0.088517, 1.892891], [2.314015, 2.775816, 1.859146], [1.107661, 1.53016, 4.070622], [3.862975, 1.124187, 3.519473], [1.522271, 4.265169, 4.086279], [4.277584, 3.859197, 3.535129], [5.017455, -0.082161, 5.712861], [3.071231, 2.61354, 5.746605], [0.0, 0.0, 0.0], [2.6915, 2.6915, 0.0], [0.001123, 0.003178, 3.802876], [2.692623, 2.694678, 3.802876], [2.731064, -0.190153, 1.878173], [-0.025822, 2.480209, 1.897393], [2.654181, 0.196509, 5.727579], [0.028067, 2.909148, 5.708358]]}}], "superlattice": {"thicknesses_A": {"BiAl₀.₇₅Ga₀.₂₅O₃": 20.9, "NaSbO₃": 25.0}, "atoms_held": [1, 3, 6, 8, 11, 14, 17, 20, 23, 26, 29, 31, 34, 36, 39, 42, 45, 48, 51, 53, 56, 59, 63, 66, 70, 73, 76, 79, 82, 85, 89, 92, 95, 98, 102, 105, 108, 111, 115, 118], "structure_before_relaxing_A": {"symbols": ["O", "O", "O", "O", "O", "O", "O", "O", "O", "O", "O", "O", "O", "O", "O", "O", "O", "O", "O", "O", "O", "O", "O", "O", "O", "O", "O", "O", "O", "O", "O", "O", "O", "Al", "Al", "Al", "Al", "Al", "Al", "Al", "Al", "Ga", "Ga", "Ga", "Bi", "Bi", "Bi", "Bi", "Bi", "Bi", "Bi", "Bi", "Bi", "Bi", "Bi", "O", "O", "O", "O", "O", "O", "O", "O", "O", "O", "O", "O", "O", "O", "O", "O", "O", "O", "O", "O", "O", "O", "O", "O", "O", "O", "O", "O", "O", "O", "O", "O", "O", "O", "O", "O", "O", "O", "O", "Sb", "Sb", "Sb", "Sb", "Sb", "Sb", "Sb", "Sb", "Sb", "Sb", "Sb", "Sb", "Sb", "Na", "Na", "Na", "Na", "Na", "Na", "Na", "Na", "Na", "Na", "Na", "Na", "Na"], "cell": [[5.383, 0.0, 0.0], [-0.0, 5.383, 0.0], [0.006177, 0.017479, 45.956294]], "positions": [[1.185359, 1.522204, 45.685982], [1.181428, 1.511081, 7.335439], [1.183674, 1.517437, 14.941191], [3.867963, 1.182227, 7.877536], [3.870209, 1.188583, 15.483288], [1.52346, 4.224608, 45.68451], [1.519529, 4.213485, 7.333967], [1.521775, 4.219841, 14.939719], [4.206064, 3.884631, 7.876065], [4.20831, 3.890987, 15.481817], [0.36779, 0.088517, 1.892891], [0.370036, 0.094873, 9.498643], [0.372282, 0.101229, 17.104395], [2.314015, 2.775816, 1.859146], [2.316261, 2.782172, 9.464898], [2.318507, 2.788528, 17.07065], [1.107661, 1.53016, 4.070622], [1.109907, 1.536516, 11.676374], [1.112153, 1.542872, 19.282126], [3.862975, 1.124187, 3.519473], [3.865221, 1.130543, 11.125225], [3.867467, 1.136899, 18.730977], [1.522271, 4.265169, 4.086279], [1.524517, 4.271525, 11.692031], [1.526763, 4.277881, 19.297783], [4.277584, 3.859197, 3.535129], [4.27983, 3.865553, 11.140881], [4.282076, 3.871909, 18.746633], [5.017455, 5.300839, 5.712861], [5.019701, 5.307195, 13.318613], [3.071231, 2.61354, 5.746605], [3.073477, 2.619896, 13.352357], [3.075723, 2.626252, 20.958109], [0.0, -0.0, 0.0], [0.002246, 0.006356, 7.605752], [0.004492, 0.012712, 15.211504], [2.693746, 2.697856, 7.605752], [2.695992, 2.704212, 15.211504], [0.001123, 0.003178, 3.802876], [0.003369, 0.009534, 11.408628], [0.005615, 0.01589, 19.01438], [2.692623, 2.694678, 3.802876], [2.694869, 2.701034, 11.408628], [2.697115, 2.70739, 19.01438], [2.731064, 5.192847, 1.878173], [2.73331, 5.199203, 9.483925], [2.735556, 5.205559, 17.089677], [5.357178, 2.480209, 1.897393], [5.359424, 2.486565, 9.503145], [5.36167, 2.492921, 17.108897], [2.654181, 0.196509, 5.727579], [2.656427, 0.202865, 13.333331], [0.028067, 2.909148, 5.708358], [0.030313, 2.915504, 13.31411], [0.032559, 2.92186, 20.919862], [1.07913, 1.627715, 22.500613], [1.07913, 1.627715, 30.205375], [1.07913, 1.627715, 37.910137], [3.770631, 1.098743, 23.183404], [3.770631, 1.098743, 30.888166], [3.770631, 1.098743, 38.592928], [3.764454, 1.081264, 0.341396], [1.624723, 4.319215, 22.500613], [1.624723, 4.319215, 30.205375], [1.624723, 4.319215, 37.910137], [4.316222, 3.790243, 23.183404], [4.316222, 3.790243, 30.888166], [4.316222, 3.790243, 38.592928], [4.310046, 3.772764, 0.341396], [0.468713, 0.143062, 24.768199], [0.468713, 0.143062, 32.472961], [0.468713, 0.143062, 40.177723], [2.23514, 2.834562, 24.768199], [2.23514, 2.834562, 32.472961], [2.23514, 2.834562, 40.177723], [1.07913, 1.627715, 27.035785], [1.07913, 1.627715, 34.740547], [1.07913, 1.627715, 42.445309], [3.770631, 1.098743, 26.352993], [3.770631, 1.098743, 34.057755], [3.770631, 1.098743, 41.762517], [1.624723, 4.319215, 27.035785], [1.624723, 4.319215, 34.740547], [1.624723, 4.319215, 42.445309], [4.316222, 3.790243, 26.352993], [4.316222, 3.790243, 34.057755], [4.316222, 3.790243, 41.762517], [4.92664, 5.274896, 20.915818], [4.92664, 5.274896, 28.62058], [4.92664, 5.274896, 36.325342], [4.92664, 5.274896, 44.030104], [3.160214, 2.583396, 28.62058], [3.160214, 2.583396, 36.325342], [3.160214, 2.583396, 44.030104], [0.006176, 0.017479, 22.842008], [0.006176, 0.017479, 30.54677], [0.006176, 0.017479, 38.251532], [2.697676, 2.708979, 22.842008], [2.697676, 2.708979, 30.54677], [2.697676, 2.708979, 38.251532], [2.6915, 2.6915, -0.0], [0.006176, 0.017479, 26.694389], [0.006176, 0.017479, 34.399151], [0.006176, 0.017479, 42.103913], [2.697677, 2.708979, 26.694389], [2.697676, 2.708979, 34.399151], [2.697676, 2.708979, 42.103913], [2.732457, 5.192935, 24.768199], [2.732457, 5.192935, 32.472961], [2.732456, 5.192935, 40.177723], [5.354396, 2.501435, 24.768199], [5.354396, 2.501435, 32.472961], [5.354397, 2.501435, 40.177723], [2.662896, 0.225023, 20.915818], [2.662897, 0.225023, 28.62058], [2.662897, 0.225023, 36.325342], [2.662896, 0.225023, 44.030104], [0.040956, 2.916523, 28.62058], [0.040956, 2.916523, 36.325342], [0.040956, 2.916523, 44.030104]]}, "structure_after_relaxing_A": {"symbols": ["O", "O", "O", "O", "O", "O", "O", "O", "O", "O", "O", "O", "O", "O", "O", "O", "O", "O", "O", "O", "O", "O", "O", "O", "O", "O", "O", "O", "O", "O", "O", "O", "O", "Al", "Al", "Al", "Al", "Al", "Al", "Al", "Al", "Ga", "Ga", "Ga", "Bi", "Bi", "Bi", "Bi", "Bi", "Bi", "Bi", "Bi", "Bi", "Bi", "Bi", "O", "O", "O", "O", "O", "O", "O", "O", "O", "O", "O", "O", "O", "O", "O", "O", "O", "O", "O", "O", "O", "O", "O", "O", "O", "O", "O", "O", "O", "O", "O", "O", "O", "O", "O", "O", "O", "O", "O", "Sb", "Sb", "Sb", "Sb", "Sb", "Sb", "Sb", "Sb", "Sb", "Sb", "Sb", "Sb", "Sb", "Na", "Na", "Na", "Na", "Na", "Na", "Na", "Na", "Na", "Na", "Na", "Na", "Na"], "cell": [[5.383, 0.0, 0.0], [0.0, 5.383, 0.0], [0.006177, 0.017479, 45.956294]], "positions": [[1.058686, 1.643826, 45.729362], [1.181428, 1.511081, 7.335439], [1.170101, 1.525545, 14.940739], [3.867963, 1.182227, 7.877536], [3.855538, 1.177732, 15.469485], [1.610849, 4.384081, 45.728924], [1.519529, 4.213485, 7.333967], [1.521036, 4.226998, 14.931123], [4.206064, 3.884631, 7.876065], [4.199878, 3.894035, 15.450887], [0.360129, 0.121706, 1.890728], [0.370036, 0.094873, 9.498643], [0.364923, 0.098625, 17.073973], [2.326892, 2.784973, 1.873346], [2.316261, 2.782172, 9.464898], [2.342751, 2.795894, 17.048762], [1.14001, 1.515966, 4.08008], [1.109907, 1.536516, 11.676374], [1.084733, 1.559125, 19.169347], [3.885923, 1.164572, 3.532408], [3.865221, 1.130543, 11.125225], [3.906004, 1.173539, 18.668929], [1.510523, 4.257089, 4.079987], [1.524517, 4.271525, 11.692031], [1.469097, 4.230574, 19.263291], [4.251171, 3.885196, 3.578808], [4.27983, 3.865553, 11.140881], [4.280845, 3.864338, 18.809784], [5.029151, 5.305498, 5.722485], [5.019701, 5.307195, 13.318613], [3.069854, 2.614472, 5.767657], [3.073477, 2.619896, 13.352357], [3.08567, 2.567198, 20.964283], [0.01572, 0.003556, -0.160531], [0.002246, 0.006356, 7.605752], [-0.010956, 0.001376, 15.195182], [2.693746, 2.697856, 7.605752], [2.701169, 2.709646, 15.203587], [-0.013246, 0.002715, 3.815999], [0.003369, 0.009534, 11.408628], [0.013937, 0.03759, 18.991601], [2.708049, 2.709538, 3.852933], [2.694869, 2.701034, 11.408628], [2.683277, 2.680499, 18.996941], [2.677053, 5.210756, 1.91207], [2.73331, 5.199203, 9.483925], [2.705835, 5.202211, 17.087997], [5.33959, 2.419124, 1.89942], [5.359424, 2.486565, 9.503145], [5.363005, 2.456177, 17.077576], [2.64115, 0.201794, 5.745197], [2.656427, 0.202865, 13.333331], [0.020512, 2.91923, 5.705869], [0.030313, 2.915504, 13.31411], [0.049102, 2.960654, 20.635238], [1.089292, 1.636861, 22.587626], [1.07913, 1.627715, 30.205375], [1.079268, 1.619383, 37.896386], [3.793334, 1.104624, 23.265639], [3.770631, 1.098743, 30.888166], [3.768232, 1.098558, 38.585859], [3.870195, 1.191708, 0.323175], [1.633598, 4.314039, 22.496355], [1.624723, 4.319215, 30.205375], [1.61855, 4.313963, 37.892669], [4.345166, 3.779563, 23.203796], [4.316222, 3.790243, 30.888166], [4.310337, 3.786839, 38.585922], [4.229573, 3.910128, 0.299739], [0.494541, 0.128886, 24.793084], [0.468713, 0.143062, 32.472961], [0.468345, 0.136843, 40.179567], [2.241194, 2.86132, 24.796264], [2.23514, 2.834562, 32.472961], [2.209916, 2.838265, 40.143096], [1.089591, 1.631275, 27.047223], [1.07913, 1.627715, 34.740547], [1.086268, 1.626973, 42.427074], [3.787234, 1.109698, 26.363887], [3.770631, 1.098743, 34.057755], [3.767193, 1.097154, 41.729264], [1.633139, 4.321021, 27.062928], [1.624723, 4.319215, 34.740547], [1.627152, 4.301301, 42.433741], [4.32187, 3.798837, 26.363796], [4.316222, 3.790243, 34.057755], [4.305997, 3.785789, 41.736172], [4.999687, 5.334219, 20.944783], [4.923984, 5.275607, 28.625905], [4.92664, 5.274896, 36.325342], [4.981085, 5.293527, 44.023606], [3.173945, 2.580686, 28.629139], [3.160214, 2.583396, 36.325342], [3.165089, 2.567534, 43.966135], [0.010338, 0.025014, 22.875957], [0.006176, 0.017479, 30.54677], [0.005573, 0.013305, 38.256606], [2.722548, 2.70111, 22.889118], [2.697676, 2.708979, 30.54677], [2.693055, 2.706505, 38.236917], [2.670151, 2.727083, -0.137909], [0.016731, 0.019478, 26.712441], [0.006176, 0.017479, 34.399151], [-0.002409, 0.010778, 42.122933], [2.709002, 2.713837, 26.716014], [2.697676, 2.708979, 34.399151], [2.689468, 2.700912, 42.041516], [2.743479, 5.192379, 24.812852], [2.732457, 5.192935, 32.472961], [2.729167, 5.189111, 40.163577], [5.370934, 2.496361, 24.808479], [5.354396, 2.501435, 32.472961], [5.342344, 2.48662, 40.169149], [2.680494, 0.172214, 20.732569], [2.668083, 0.230507, 28.6395], [2.662897, 0.225023, 36.325342], [2.689104, 0.185015, 43.999649], [0.047881, 2.92102, 28.632848], [0.040956, 2.916523, 36.325342], [0.034855, 2.908185, 44.009549]]}}, "run_times": ["r²SCAN relaxation of a strained layer in the DFT code, 4 runs (20 atoms): 31 to 130 s each on 16 vCPUs (AMD EPYC, Intel Xeon).", "r²SCAN bands and permittivity of a strained layer in the DFT code, 2 runs (20 atoms): 49 to 162 s each on 16 vCPUs (AMD EPYC, Intel Xeon).", "r²SCAN, HSE06, dielectric-dependent hybrid and spin–orbit levels of a strained layer in the DFT code, 2 runs (20 atoms): 76 to 96 s each on 16 vCPUs (AMD EPYC).", "r²SCAN relaxation of the superlattice (120 atoms): 313 s on 16 vCPUs (Intel Xeon)."]}